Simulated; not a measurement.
{"formula": "MgMnAu2", "space_group": "P4/mmm", "property": "electric field gradients and quadrupole couplings", "method": {"name": "r²SCAN", "program": "dft", "known_error": "In our tests on 74 crystals, none a known magnet or with a U, 83 quadrupole couplings lay typically 10% from the measured ones, but small ones can be far off, and in four salts with nearly degenerate d orbitals Fe's Mössbauer splittings were mostly 1.6 to 3 times too large."}, "notes": ["Spin–orbit coupling is left out, which can move the gradients at and beside Au. In our tests it moved some heavy elements' by next to nothing, and Bi's in Bi₂Se₃ by over half.", "The gradients are those of the magnetic state, whose order, uneven filling of the orbitals or slight distortion can give a site a gradient or an asymmetry that the structure's symmetry forbids.", "The remaining notes are on the crystal's structure and ground state.", "r²SCAN can give a metal moments that are too large, or that the real one lacks, and can choose the wrong order."], "caution": "Some of these results are doubtful; see the notes after them.", "structure": {"cell": {"a": 3.246, "c": 6.467}, "sites": [["Mg", "1a", 0, 0, 0], ["Mn", "1b", 0, 0, 0.5], ["Au", "2h", 0.5, 0.5, 0.2575]], "relaxed_in": "r²SCAN", "starting_structure": "a calculated one from the Alexandria database"}, "values": {"sites": null}, "ground_state": {"method": "r²SCAN", "program": "dft", "energy_above_hull_meV_per_atom": 23, "magnetic_order": "ferromagnetic", "kind_of_order_is_decided_in_this_method": false}, "notes_on_the_results": {"notes": ["The gradients are for atoms at rest. Vzz is the tensor's principal value of largest size, in 10²¹ V/m², and η its asymmetry. C_Q is the size of eQVzz/h, for ¹⁹⁷Au, which has spin 3/2 and Q = +547 mb (Stone, IAEA, INDC(NDS)-0833, 2021). None is given as a value, since a gradient at Au didn't settle.", "The gradient at Au didn't settle, since its Vzz of about −0.22 changes by 0.09 on a coarser mesh of k-points.", "Vzz at other sites: Mg −0.10, Mn +0.20.", "At another element's site that isn't called unsure, a coarser mesh of k-points may change the gradient by up to a quarter, or by 0.04 × 10²¹ V/m² where it is small.", "The remaining notes are on the crystal's structure and ground state.", "The magnetic order is undecided, since the lowest states are too close to rank with confidence."]}, "run_times": {"this_property": ["r²SCAN single point with electric field gradients, 2 runs (4 atoms, spin-polarised, 800 eV cutoff): 34 s (5,776 k-points) and 83 s (13,872 k-points) on 16 vCPUs (AMD EPYC)."]}}